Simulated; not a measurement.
{"material": "amorphous SiO₂/largely crystalline HfO₂ with an oxide layer of 75% Al and 25% W", "family": "dipole layers between amorphous silica and largely crystalline hafnia", "design": {"dopant": "W", "codopant": "Al", "share": 75}, "added_cations_1e14_per_cm2": {"Al": 5.44, "W": 1.81}, "method": "Learned potentials made this structure. NEP89 quenched the two films, and PET-MAD relaxed them, and then, with every mass set to 25 u, melted the middle of the stack at 5000 K, held it at 3200 K for 4.5 ps, cooled it to 1400 K in 9 ps and then to 100 K, and relaxed it. r²SCAN at 500 eV (PAW, Γ point, dipole correction) then relaxed it for up to 12 steps, towards 0.12 eV/Å. Atoms tagged 0 stayed where the potentials put them, and those tagged 2 moved as one body. The undoped stacks' and crystalline oxides' values were calculated beforehand in the DFT code, with the same PAW files. A threshold shift is the vacuum step of a blank, which is the same stack with a layer of HfO₂, less this stack's.", "check_against_measurements": "This method missed its check: for six elements, differences between mean shifts were 0.32 V off, where 0.25 was allowed and predicting no change gives 0.44. That supports a large change's direction, and not its size. The other quantities are unchecked. Measured with Al alone, in other stacks: +40 mV for each 10¹⁴/cm² (Suarez-Segovia et al., IEEE Electron Device Letters), and +0.12 V for 0.56 nm of its oxide (Zheng et al., IEEE Transactions on Electron Devices, 2022). No measured shift was compared for W.", "limits": "There is no silicon channel, gate metal or fixed charge, and the layer was put at the interface by hand. The potentials have no explicit long-range electrostatics. PET-MAD's energies favour large dipoles more than r²SCAN's do, so it probably exaggerates differences between layers. The slab's free faces can set its gap. The melt's height is fixed by an assumed volume for each oxide, which the added thickness mostly repeats.", "note": "This is one small glass. Its step scatters from glass to glass by 0.6 to 1.2 V, depending on the layer, so only the mean of many is a prediction. A state's shares are as the DFT code divides it among the atoms, and another division would give other shares.", "zero_of_the_shifts": "The blank only adds HfO₂ to HfO₂, which should shift nothing, yet its vacuum step lies 0.26 ± 0.05 V from that of the stack with no layer, for an unknown cause. So the zero of these shifts is unsure by about that much, and those from the blank were mostly more negative than the measured ones.", "threshold_shift_of_all_cells_V": {"mean": 0.065, "standard_error": 0.077, "cells": 125, "mean_from_the_stack_with_no_layer": 0.329}, "r2SCAN": {"vacuum_step_hafnia_less_silica_eV": -1.427, "slab_gap_eV": 3.139, "highest_filled_state_shares": {"O": 0.94, "Si": 0.01, "Hf": 0.0, "Al": 0.04, "W": 0.01}, "lowest_empty_state_shares": {"O": 0.41, "Si": 0.01, "Hf": 0.0, "Al": 0.03, "W": 0.55}, "threshold_shift_V": 0.198, "largest_force_left_eV_per_angstrom": 0.104, "dopants": {"Al": {"effective_coordination_number": 3.85, "oxygen_bond_angstrom": 1.764, "share_of_its_oxygens_on_Si": 0.16, "share_of_its_oxygens_on_Hf": 0.47}, "W": {"effective_coordination_number": 4.12, "oxygen_bond_angstrom": 1.801, "share_of_its_oxygens_on_Si": 0.11, "share_of_its_oxygens_on_Hf": 0.33}}, "Si_O_Si_bridges": 46, "oxygens_on_one_Si": 4, "O_O_bonds": 0}, "structure_from_the_learned_potentials": {"cell_angstrom": [10.5, 10.5, 29.0], "elements": "O Si O O Si Si O O O O O Si O Si O Si O O Si O O O O Si Si O Si O Si O Si O O O Si Si O O Si O O O Si O Si O Si Si Si O O O Si Si O O O Si O O O O O O O Si O O O O O O O O O Hf Hf O O O O O O O O Hf O O O O O O O Hf O O O O O O Hf Hf O O O O Hf O Hf Hf O O O Hf Hf O O O O Hf O O O Hf O Hf O O O Hf Hf Hf O Hf O Hf O Hf Hf Hf Hf O O Hf Al O O Al Al O Al O O O O O O W O O O Al W O O O Al", "tags": "10000011001001100010110110111100101010111001000100110000111000100000101021221112222212211222121221111221111112211112122111212222222222111122111111111111111111111111111", "positions_angstrom": [[8.224, 9.82, 9.582], [5.124, 1.172, 6.174], [5.323, 3.706, 8.512], [8.865, 1.651, 5.876], [7.66, 2.62, 6.395], [10.136, 1.412, 6.846], [8.202, 0.734, 11.889], [4.056, 0.505, 10.233], [8.237, 4.099, 6.143], [4.528, 6.225, 8.518], [10.288, 7.968, 12.524], [8.641, 9.618, 8.003], [7.549, 8.554, 5.152], [4.15, 1.323, 11.629], [3.891, 2.881, 11.314], [0.167, 6.698, 8.538], [8.772, 8.165, 7.301], [3.753, 8.69, 8.978], [2.996, 10.08, 9.41], [9.89, 0.076, 7.725], [10.093, 4.035, 10.103], [5.239, 1.141, 12.765], [0.75, 8.021, 7.741], [9.538, 7.001, 11.533], [1.707, 10.25, 12.179], [2.434, 0.303, 8.037], [6.522, 7.946, 11.172], [7.941, 7.306, 11.518], [2.558, 3.573, 10.74], [3.228, 4.728, 9.88], [5.025, 7.752, 8.562], [9.002, 6.321, 5.333], [6.446, 1.478, 10.092], [10.246, 2.674, 7.875], [9.675, 1.347, 11.79], [6.013, 2.256, 8.708], [0.254, 0.38, 12.458], [3.163, 4.462, 7.114], [0.14, 2.676, 9.42], [1.525, 4.151, 11.843], [6.377, 9.536, 11.37], [3.552, 1.296, 5.793], [1.809, 5.321, 6.812], [2.804, 0.941, 12.545], [9.44, 5.14, 6.361], [1.423, 5.681, 8.365], [2.34, 0.419, 6.427], [10.389, 4.158, 11.707], [8.935, 7.883, 5.693], [7.305, 10.165, 7.279], [1.87, 9.829, 10.581], [9.783, 2.841, 12.418], [4.047, 4.688, 8.506], [1.264, 8.144, 6.192], [5.156, 1.198, 7.811], [0.493, 4.634, 6.092], [6.225, 7.702, 9.618], [7.308, 0.18, 10.668], [9.978, 1.432, 10.19], [9.471, 5.82, 7.839], [0.996, 1.225, 6.022], [10.416, 8.448, 5.288], [9.694, 5.506, 12.185], [2.024, 6.709, 5.946], [6.22, 2.295, 5.683], [6.49, 9.203, 6.231], [7.465, 2.416, 7.999], [5.609, 8.139, 7.086], [10.192, 7.073, 10.029], [2.268, 9.375, 5.905], [1.745, 2.586, 9.724], [5.518, 10.246, 5.496], [4.466, 5.054, 23.798], [5.308, 8.417, 17.013], [6.95, 10.302, 22.031], [8.425, 3.303, 23.418], [9.428, 6.674, 19.716], [3.023, 8.619, 20.048], [0.31, 8.512, 20.233], [1.701, 3.3, 22.032], [4.468, 8.552, 23.795], [6.948, 3.304, 22.035], [9.673, 3.311, 21.83], [4.469, 1.553, 23.795], [4.389, 7.23, 14.943], [5.836, 5.054, 22.325], [4.426, 10.305, 21.838], [2.452, 3.385, 18.244], [5.366, 6.203, 18.038], [1.701, 6.8, 22.034], [2.026, 1.548, 23.845], [9.72, 1.555, 23.784], [8.313, 1.519, 20.0], [0.587, 5.05, 22.317], [4.012, 2.51, 15.117], [7.28, 8.554, 23.846], [2.025, 5.047, 23.847], [0.37, 1.614, 20.145], [8.666, 7.952, 16.362], [5.291, 0.378, 17.971], [1.521, 1.489, 18.35], [0.59, 8.549, 22.315], [4.422, 6.805, 21.84], [5.536, 5.114, 20.284], [8.369, 8.461, 19.589], [5.624, 1.441, 20.244], [6.809, 1.598, 18.599], [1.513, 3.85, 14.798], [7.352, 8.389, 17.717], [0.591, 1.549, 22.314], [7.281, 1.552, 23.845], [5.565, 8.574, 20.088], [7.894, 10.374, 18.074], [9.345, 10.258, 19.687], [3.978, 3.372, 19.705], [2.026, 8.551, 23.846], [2.917, 10.097, 17.883], [6.95, 6.802, 22.036], [1.703, 10.3, 22.029], [1.794, 5.307, 18.109], [2.936, 7.167, 17.954], [8.008, 6.437, 18.199], [9.719, 5.055, 23.791], [9.461, 3.252, 19.685], [9.721, 8.551, 23.786], [8.426, 6.801, 23.419], [4.421, 3.308, 21.84], [9.673, 6.804, 21.83], [7.279, 5.052, 23.848], [3.171, 3.299, 23.424], [8.427, 10.301, 23.416], [5.838, 1.552, 22.324], [9.676, 10.303, 21.83], [3.173, 10.299, 23.421], [0.327, 10.245, 18.301], [6.807, 4.89, 18.733], [3.076, 1.482, 19.77], [4.317, 6.928, 19.738], [3.173, 6.799, 23.424], [5.839, 8.553, 22.323], [4.283, 10.312, 19.723], [8.308, 4.955, 20.157], [0.356, 5.036, 19.839], [1.585, 8.658, 18.645], [3.254, 4.012, 15.136], [0.779, 7.394, 15.272], [10.459, 2.848, 17.961], [4.283, 6.8, 16.75], [4.393, 9.94, 16.776], [9.341, 2.812, 15.21], [4.202, 1.098, 14.2], [3.059, 5.267, 19.759], [3.295, 5.254, 16.418], [0.121, 5.071, 16.71], [2.417, 6.696, 12.942], [7.935, 3.284, 18.202], [5.359, 7.187, 12.112], [4.118, 6.553, 13.346], [1.255, 1.656, 16.297], [2.069, 9.169, 13.266], [4.22, 10.208, 15.139], [10.103, 6.896, 16.399], [0.289, 3.193, 16.003], [4.218, 4.839, 13.713], [0.314, 7.095, 18.092], [5.434, 3.282, 18.375], [1.078, 7.816, 13.658]]}, "structure_after_r2SCAN": {"cell_angstrom": [10.5, 10.5, 29.0], "elements": "O Si O O Si Si O O O O O Si O Si O Si O O Si O O O O Si Si O Si O Si O Si O O O Si Si O O Si O O O Si O Si O Si Si Si O O O Si Si O O O Si O O O O O O O Si O O O O O O O O O Hf Hf O O O O O O O O Hf O O O O O O O Hf O O O O O O Hf Hf O O O O Hf O Hf Hf O O O Hf Hf O O O O Hf O O O Hf O Hf O O O Hf Hf Hf O Hf O Hf O Hf Hf Hf Hf O O Hf Al O O Al Al O Al O O O O O O W O O O Al W O O O Al", "tags": "10000011001001100010110110111100101010111001000100110000111000100000101021221112222212211222121221111221111112211112122111212222222222111122111111111111111111111111111", "positions_angstrom": [[8.249, 9.812, 9.583], [5.124, 1.172, 6.174], [5.323, 3.706, 8.512], [8.865, 1.651, 5.876], [7.66, 2.62, 6.395], [10.136, 1.412, 6.846], [8.291, 0.682, 11.887], [4.098, 0.509, 10.184], [8.237, 4.099, 6.143], [4.528, 6.225, 8.518], [10.338, 7.958, 12.523], [8.641, 9.618, 8.003], [7.549, 8.554, 5.152], [4.239, 1.29, 11.593], [3.886, 2.835, 11.323], [0.167, 6.698, 8.538], [8.772, 8.165, 7.301], [3.753, 8.69, 8.978], [3.009, 10.083, 9.406], [9.89, 0.076, 7.725], [10.116, 4.035, 10.092], [5.44, 1.122, 12.611], [0.75, 8.021, 7.741], [9.575, 6.996, 11.536], [1.804, 10.23, 12.225], [2.434, 0.303, 8.037], [6.569, 7.932, 11.148], [7.983, 7.291, 11.501], [2.58, 3.549, 10.729], [3.254, 4.724, 9.899], [5.025, 7.752, 8.562], [9.002, 6.321, 5.333], [6.492, 1.465, 10.076], [10.246, 2.674, 7.875], [9.747, 1.341, 11.802], [6.013, 2.256, 8.708], [0.394, 0.466, 12.493], [3.163, 4.462, 7.114], [0.169, 2.677, 9.411], [1.537, 4.098, 11.836], [6.43, 9.514, 11.375], [3.552, 1.296, 5.793], [1.809, 5.321, 6.812], [3.012, 0.8, 12.601], [9.44, 5.14, 6.361], [1.423, 5.681, 8.365], [2.34, 0.419, 6.427], [10.405, 4.146, 11.695], [8.935, 7.883, 5.693], [7.305, 10.165, 7.279], [1.923, 9.836, 10.615], [9.76, 2.851, 12.405], [4.047, 4.688, 8.506], [1.264, 8.144, 6.192], [5.156, 1.198, 7.811], [0.493, 4.634, 6.092], [6.243, 7.709, 9.599], [7.348, 0.174, 10.679], [10.042, 1.43, 10.202], [9.471, 5.82, 7.839], [0.996, 1.225, 6.022], [10.416, 8.448, 5.288], [9.746, 5.504, 12.191], [2.024, 6.709, 5.946], [6.22, 2.295, 5.683], [6.49, 9.203, 6.231], [7.465, 2.416, 7.999], [5.609, 8.139, 7.086], [10.211, 7.069, 10.03], [2.268, 9.375, 5.905], [1.78, 2.6, 9.673], [5.518, 10.246, 5.496], [4.961, 4.588, 23.668], [5.726, 7.961, 16.839], [7.445, 9.836, 21.9], [8.92, 2.837, 23.287], [9.874, 6.228, 19.605], [3.507, 8.181, 19.934], [0.79, 8.065, 20.111], [2.195, 2.833, 21.901], [4.963, 8.085, 23.664], [7.442, 2.838, 21.904], [10.167, 2.845, 21.7], [4.963, 1.086, 23.664], [4.375, 7.042, 14.885], [6.33, 4.588, 22.194], [4.92, 9.839, 21.707], [2.932, 2.948, 18.118], [5.786, 5.732, 17.883], [2.195, 6.333, 21.903], [2.521, 1.081, 23.714], [10.215, 1.089, 23.653], [8.787, 1.071, 19.888], [1.082, 4.584, 22.186], [4.475, 2.312, 15.029], [7.775, 8.088, 23.715], [2.52, 4.581, 23.716], [0.848, 1.153, 20.016], [9.049, 7.501, 16.287], [5.794, -0.114, 17.834], [2.002, 1.046, 18.218], [1.085, 8.083, 22.184], [4.916, 6.339, 21.709], [6.01, 4.656, 20.146], [8.848, 8.022, 19.487], [6.116, 0.952, 20.113], [7.294, 1.134, 18.477], [1.885, 3.452, 14.658], [7.768, 7.958, 17.649], [1.085, 1.083, 22.183], [7.776, 1.086, 23.714], [6.065, 8.099, 19.901], [8.394, 9.926, 17.965], [9.834, 9.815, 19.562], [4.445, 2.919, 19.579], [2.521, 8.085, 23.715], [3.399, 9.64, 17.735], [7.444, 6.336, 21.905], [2.198, 9.834, 21.898], [2.24, 4.856, 18.031], [3.369, 6.72, 17.883], [8.434, 6.008, 18.122], [10.214, 4.589, 23.66], [9.92, 2.798, 19.568], [10.215, 8.085, 23.655], [8.921, 6.335, 23.288], [4.915, 2.842, 21.709], [10.168, 6.338, 21.699], [7.773, 4.586, 23.718], [3.666, 2.832, 23.293], [8.921, 9.835, 23.285], [6.332, 1.086, 22.193], [10.171, 9.837, 21.699], [3.667, 9.833, 23.291], [0.808, 9.806, 18.174], [7.26, 4.429, 18.591], [3.561, 1.023, 19.619], [4.784, 6.468, 19.613], [3.667, 6.333, 23.293], [6.333, 8.087, 22.192], [4.772, 9.848, 19.586], [8.767, 4.486, 20.027], [0.824, 4.59, 19.729], [2.054, 8.219, 18.533], [3.607, 3.742, 14.966], [1.062, 7.012, 15.125], [10.944, 2.417, 17.853], [4.67, 6.403, 16.637], [4.86, 9.516, 16.613], [9.772, 2.332, 15.123], [4.584, 0.893, 14.126], [3.523, 4.813, 19.65], [3.678, 4.894, 16.292], [0.535, 4.628, 16.609], [2.512, 6.652, 12.753], [8.405, 2.825, 18.075], [5.423, 7.154, 12.079], [4.179, 6.442, 13.249], [1.729, 1.24, 16.167], [2.1, 9.116, 13.305], [4.744, 9.969, 15.005], [10.493, 6.449, 16.317], [0.723, 2.76, 15.896], [4.33, 4.71, 13.528], [0.747, 6.658, 17.98], [5.893, 2.804, 18.262], [1.175, 7.698, 13.586]]}, "run_times": ["melt and quench of 2 cells with the learned potential PET-MAD, 64 runs (167 atoms): 2,477 to 5,431 s each on 4 vCPUs (AMD EPYC, Intel Xeon).", "r²SCAN relaxation, 128 runs (167 atoms): 90 to 1,024 s each on 16 vCPUs (AMD EPYC, Intel Xeon).", "HSE06 single point, 4 runs (167 atoms): 403 to 511 s each on 16 vCPUs (AMD EPYC)."]}